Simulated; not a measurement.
{"formula": "FrTaTeO6", "space_group": "P312", "property": "refractive index and optical absorption", "method": {"name": "r²SCAN by independent particles, moved to HSE06's gap, without excitons, local fields, phonons or spin–orbit coupling", "program": "dft", "known_error": "In our tests on 54 crystals with direct gaps over 1.2 eV, it missed the refractive index measured below the gap by 3% on average, while Abbe numbers were about a quarter too high, and absorption near the edge was often only half the measured."}, "notes": ["If p, d or f levels of Te form a band edge, spin–orbit coupling mixes them, which can brighten a weak or forbidden transition, though not one that parity forbids, and can shrink the spread between polarisations.", "The onsets share the error of HSE06's gap. In our tests on 25 oxides of early transition metals to which it gave 2 to 4 eV, HSE06 missed the measured gap, mostly an edge of absorption, by 0.4 eV on average, and was usually too wide.", "The remaining notes are on the crystal's structure and ground state.", "Nearly all the compounds of Fr from which the hull is built are copies of like elements' compounds, so a missing competing phase is likelier than usual.", "The gap in r²SCAN is typically 20 to 30% too narrow, by our tests."], "caution": "Some of these results are doubtful; see the notes after them.", "values": {"refractive_index_at_long_wavelengths": 1.8, "electronic_permittivity": 3.23, "refractive_index_at_589_nm": 1.83, "refractive_index_at_589_nm_by_polarisation": {"across c": 1.86, "along c": 1.76}, "birefringence_at_long_wavelengths": 0.09, "birefringence_at_589_nm": 0.102, "abbe_number": 34, "onset_of_direct_absorption_at_1_per_μm_eV": 4.65, "onset_above_band_gap_eV": 0.93, "onset_of_direct_absorption_at_10_per_μm_eV": 5.24, "direct_absorption_at_589_nm_per_μm": 0, "efficiency_of_an_ideal_solar_cell_0.5_μm_thick_by_direct_absorption_percent": 0.1}, "structure": {"cell": {"a": 5.319, "c": 6.915}, "sites": [["Fr", "1a", 0, 0, 0], ["Ta", "1d", "1/3", "2/3", 0.5], ["Te", "1f", "2/3", "1/3", 0.5], ["O", "6l", 0.4008, 0.0085, 0.6591]], "relaxed_in": "r²SCAN", "starting_structure": "a guess, made by putting other elements into another crystal's structure, with its cell estimated from like compounds, by learned potentials and a fit to DFT's volumes"}, "ground_state": {"method": "r²SCAN", "program": "dft", "energy_above_hull_meV_per_atom": 24, "magnetic_order": "none"}, "notes_on_the_results": {"notes": ["Every transition is moved up by 1.04 eV, which makes the least direct gap 3.72 eV, as in HSE06. That is also its band gap.", "The transition across r²SCAN's least direct gap, at Γ, is weak: its Kane energy 2|p|²/m is 0.11 eV, as a mean over polarisations (0.00 across c and 0.34 along c). The first transition at that point whose mean Kane energy is 1 eV or more lies 1.53 eV higher.", "Direct absorption that is under 1 per μm, but can still matter in a thick piece, begins at the least direct gap of 3.72 eV.", "Some polarisation reaches 1 per μm at 4.61 eV, and at 4.88 eV all of them do, a spread of 0.27 eV. By axis, it is first reached at 4.61 eV across c and 4.88 eV along c.", "Up to 11 eV, the mean ε₂, smoothed by 0.1 eV, has peaks of 2.1 at 5.7 eV, 3.2 at 7.5 eV, 1.9 at 8.1 eV and 3.6 at 9.8 eV.", "Spin–orbit coupling, which is left out, narrows the least direct gap by 0.11 eV, and may move the onsets by as much."]}, "run_times": {"this_property": ["HSE06 single point with band energies (9 atoms, 81 k-points, bands at 4 k-points): 25 s on 16 vCPUs (Intel Xeon).", "r²SCAN single point with independent-particle optics, 2 runs (9 atoms, 108 k-points): 21 s (1 k-point for the optics, 22 empty bands) and 6.7 min (39 empty bands, k·p interpolation between the k-points) on 4 vCPUs (Intel Xeon).", "Together these used 35 vCPU-minutes."]}}